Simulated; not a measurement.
{"formula": "SrRuIn4", "space_group": "Pmma", "property": "electric field gradients and quadrupole couplings", "method": {"name": "r²SCAN", "program": "dft", "known_error": "In our tests on 74 crystals, 83 quadrupole couplings of various elements lay typically 10% from the measured ones, and within 25% four times in five, though small ones can be far off."}, "notes": ["The gradients are for atoms at rest. Vzz is the tensor's principal value of largest size. A coupling is the size of eQVzz/h, for the isotope's tabulated quadrupole moment Q (Stone, IAEA, INDC(NDS)-0833, 2021). A site's number counts its element's sites in the structure's order.", "Spin–orbit coupling is left out, which can move the gradients at and beside In. In our tests it moved some heavy elements' by next to nothing, and Bi's in Bi₂Se₃ by over half."], "caution": "Some of these results are doubtful; see the notes after them.", "structure": {"cell": {"a": 8.641, "b": 4.371, "c": 7.739}, "sites": [["Sr", "2e", 0.25, 0, 0.3897], ["Ru", "2e", 0.25, 0, 0.8104], ["In", "2a", 0, 0, 0], ["In", "2f", 0.25, 0.5, 0.0537], ["In", "4j", 0.0702, 0.5, 0.6915]], "relaxed_in": "r²SCAN", "starting_structure": "a calculated one from the Alexandria database"}, "values": {"sites": {"Sr": {"Vzz_1e21_V_per_m2": -4.41, "asymmetry": 0.87, "isotope": "87Sr", "quadrupole_coupling_size_MHz": 32.6, "highest_NQR_line_MHz": 5.08}, "Ru": {"Vzz_1e21_V_per_m2": 2.03, "asymmetry": 0.92, "isotope": "101Ru", "quadrupole_coupling_size_MHz": 22.6, "highest_NQR_line_MHz": 6.06}, "In1": {"Vzz_1e21_V_per_m2": -29.3, "asymmetry": 0.14, "Vzz_axis": "towards a neighbouring Ru", "isotope": "115In", "quadrupole_coupling_size_MHz": 547, "highest_NQR_line_MHz": 91.0}, "In2": {"Vzz_1e21_V_per_m2": 12.2, "asymmetry": 0.2, "Vzz_axis": "along a", "isotope": "115In", "quadrupole_coupling_size_MHz": 228, "highest_NQR_line_MHz": 37.8}, "In3": {"Vzz_1e21_V_per_m2": 11.4, "asymmetry": 0.88, "Vzz_axis": "at 88° to its shortest bond (to Ru)", "isotope": "115In", "quadrupole_coupling_size_MHz": 212, "highest_NQR_line_MHz": 33.1}}}, "ground_state": {"method": "r²SCAN", "program": "dft", "energy_above_hull_meV_per_atom": 70, "magnetic_order": "none"}, "notes_on_the_results": {"notes": ["By Löwdin's projections, In1's p orbital along the axis of Vzz holds 0.80 electrons, and the two across it 0.58 each on average; In2's p orbital along the axis of Vzz holds 0.58 electrons, and the two across it 0.72 each on average; In3's p orbital along the axis of Vzz holds 0.61 electrons, and the two across it 0.71 each on average. These counts move charge from anions to cations, so they compare only between sites with like neighbours, and to about 0.03 electron. In our tests such counts followed large changes of a gradient, but not always those of about 10%.", "At Sr and Ru, a coarser mesh of k-points may change the gradient by up to a quarter, or by 0.04 × 10²¹ V/m² where it is small.", "Where the asymmetry is near 1, Vzz's sign and axis say little."]}, "run_times": {"this_property": ["r²SCAN single point with electric field gradients, 2 runs (12 atoms): 13 s (320 k-points) and 22 s (660 k-points) on 16 vCPUs (AMD EPYC).", "r²SCAN single point (12 atoms, 320 k-points): 9 s on 16 vCPUs (AMD EPYC).", "Together these used 12 vCPU-minutes."]}}